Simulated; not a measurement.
{"formula": "IrTaO4", "space_group": "I4_1md", "property": "point defect", "of": {"defect": "Ir vacancy"}, "method": {"name": "HSE06 supercell at one k-point, with the atoms held where r²SCAN left them after a search in PBEsol, and corrected for its size", "program": "VASP 6.6.1, with our DFT code for the band gap and the permittivities, and pydefect 0.10.1 for the correction"}, "notes": ["Charges from +1 to −3 were calculated, in a supercell of 72 atoms whose images lie 9.6 Å apart. There, at one mean-value k-point, away from Γ, VASP relaxed 27 defect structures with PBEsol, and then, with r²SCAN, the best at each charge that the defect held. A relaxation stops, often at its first step in the second functional, once it is predicted to gain under 4 meV more in the first or 8 meV in the second, and that gain is counted. One that runs out of steps may have up to 50 meV left. The size correction (after Kumagai and Oba) uses a static permittivity of 19 to 25 by axis.", "At a charge of −1 or above, the vacancy's holes can bond the anions around it in many ways. So further starting structures brought those anions together, or moved one towards the empty site. The most promising new structures, if any, were also relaxed in r²SCAN, and count where it finds them clearly lower. A still lower one isn't ruled out.", "In such a compound of Ir and Ta, HSE06's gap may be too wide as well as too narrow, and the levels' depths err with it.", "The remaining notes are on the crystal's structure and ground state.", "In our tests on compounds of Rh, Ir, Pd, Pt or Au with oxygen or a halogen, the gap in r²SCAN was typically 30 to 50% narrower than HSE06's, which may itself be too wide.", "With spin–orbit coupling a gap in r²SCAN is usually too narrow, so it needn't be nearer the real one than the gap without."], "caution": "Some of these results are doubtful; see the notes after them.", "values": {"host_band_gap_eV": 2.5, "stable_charges": null, "transition_levels": [{"charges": "0/-1", "above_valence_band_eV": null, "below_conduction_band_eV": null}, {"charges": "-1/-2", "above_valence_band_eV": null, "below_conduction_band_eV": null}, {"charges": "-2/-3", "above_valence_band_eV": null, "below_conduction_band_eV": null}]}, "structure": {"cell": {"a": 6.756, "c": 5.97}, "sites": [["Ir", "4a", 0, 0, 0], ["Ta", "4a", 0, 0, 0.4809], ["O", "8b", 0, 0.1978, 0.7387], ["O", "8b", 0, 0.2054, 0.2591]], "relaxed_in": "r²SCAN", "starting_structure": "a calculated one from the Alexandria database"}, "ground_state": {"method": "r²SCAN", "program": "our DFT code", "energy_above_hull_meV_per_atom": 95, "magnetic_order": "none"}, "notes_on_the_results": {"notes": ["The perfect crystal gains by a distortion that a defect or a carrier set off in another calculation, so it is probably unstable at 0 K, and these numbers are for the undistorted form.", "VASP then ran HSE06 on two of the defect's structures and on the perfect cell, with the atoms held. Those are the states that were stable in r²SCAN or might become so, and the hybrid hasn't tested any other charge. The valence-band top is the perfect cell's highest level, moved by r²SCAN's step from its k-point to the true top, and the gap of 2.5 eV is HSE06's by our DFT code. These values leave out spin–orbit coupling, which narrows the ground state's gap by 0.15 eV.", "As the Fermi level rises through the gap, the defect's charge seems to go from 0 to −1, then −2, then −3. (0/−1) isn't settled: at a charge of 0, a further hole may well be held like the one before it, but this method can't show by how much. (−1/−2) isn't settled: at a charge of −1, a further hole may well be held like the one before it, but this method can't show by how much. (−2/−3) isn't settled: at a charge of −2, no state was found that holds its hole, but with a calculated band mass of 1.2 free-electron masses that would be bound too tightly for a hydrogen-like model. It isn't known whether the defect can turn positive.", "Counting from the valence-band top, the study from r²SCAN's energies, in the same gap, has (0/−1) not settled; (−1/−2) not settled; (−2/−3) not settled. Not all of that study's levels are settled.", "At a charge of −3, its 6 nearest O (at first 1.99 to 2.08 Å away) move by up to 0.2 Å outwards.", "In HSE06 some of the charge is in a band at a charge of −2, so that state is left out.", "These further numbers aren't settled. A state at a charge of −2 isn't counted, since some of the charge is in a band. If it is counted, then by HSE06's own states, at −2 and −3, (−2/−3) lies 0.22 eV above the valence-band top. The energy of so spread a hole depends on the cell. At its one k-point, the perfect crystal's highest filled level lies 0.16 eV below the valence-band top, and the hole gains up to 0.16 eV by exchange with itself."], "on_the_method": {"known_error": "This sort of defect wasn't checked systematically, but donors' levels deeper than 0.1 eV were 0.3 eV from measured ones on average, and anion vacancies' 0.5 eV."}}, "run_times": {"this_property": ["Our DFT code, r²SCAN single point (12 atoms, 4×4×4 k-mesh): 7 s on 4 vCPUs (Intel Xeon).", "Our DFT code, HSE06 single point with band energies (12 atoms, 5×5×5 k-mesh, bands at 3 k-points): 36 s on 16 vCPUs (AMD EPYC).", "Our DFT code, r²SCAN single point with band energies (12 atoms, 5×5×5 k-mesh, bands at 4 k-points): 13 s on 4 vCPUs (Intel Xeon).", "Our DFT code, r²SCAN DFPT Γ-point phonons, permittivity and Born charges with their ground state (12 atoms, 192 k-points, further k-points of its own for the field's response): 47 s on 16 vCPUs (AMD EPYC).", "pydefect, finite-size charge corrections, 30 runs: 2 to 4 s each on 4 vCPUs, summing to 71 s.", "Its runs, timed or not, include those on the perfect crystal, and the semilocal search for the defect's structures."]}}